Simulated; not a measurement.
{"formula": "NiPt6Cu2", "space_group": "Fmmm", "property": "electric field gradients and quadrupole couplings", "method": {"name": "r²SCAN", "program": "our DFT code", "known_error": "These runs use our DFT code's usual PAW data, as the ground state did."}, "notes": ["The gradients are for atoms at rest. Vzz is the tensor's principal value of largest size. A coupling is the size of eQVzz/h, for the isotope's tabulated quadrupole moment Q (Stone, IAEA, INDC(NDS)-0833, 2021). A site's number counts its element's sites in the structure's order.", "Spin–orbit coupling is left out, which can move the gradients at and beside Pt. In our tests it moved some heavy elements' by next to nothing, and Bi's in Bi₂Se₃ by over half.", "The gradients are those of the magnetic state, whose order, uneven filling of the orbitals or slight distortion can give a site a gradient or an asymmetry that the structure's symmetry forbids. Where it makes a site's atoms differ, the largest is given. An NQR line leaves out the hyperfine field of that order, which would split it.", "The remaining notes are on the crystal's structure and ground state.", "r²SCAN can give a metal moments that are too large, or that the real one lacks, and can choose the wrong order."], "caution": "Some of these results are doubtful; see the notes after them.", "values": {"sites": {"Ni": {"Vzz_1e21_V_per_m2": 4.34, "asymmetry": 0.47, "isotope": "61Ni", "quadrupole_coupling_size_MHz": 17.0, "highest_NQR_line_MHz": 8.81}, "Pt1": {"Vzz_1e21_V_per_m2": -3.77, "asymmetry": 0.62, "Vzz_axis": "along c"}, "Pt2": {"Vzz_1e21_V_per_m2": 4.1, "asymmetry": 0.09, "Vzz_axis": "along its bonds to Ni and Pt"}, "Cu": {"Vzz_1e21_V_per_m2": -0.65, "asymmetry": 0.69, "isotope": "63Cu", "quadrupole_coupling_size_MHz": 3.47, "highest_NQR_line_MHz": 1.87}}}, "structure": {"cell": {"a": 3.879, "b": 11.196, "c": 11.61}, "sites": [["Ni", "4a", 0, 0, 0], ["Pt", "8h", 0, 0.3425, 0], ["Pt", "16m", 0, 0.1589, 0.1661], ["Cu", "8i", 0, 0, 0.3321]], "relaxed_in": "r²SCAN", "starting_structure": "a calculated one from the Alexandria database"}, "ground_state": {"method": "r²SCAN", "program": "our DFT code", "energy_above_hull_meV_per_atom": 34, "magnetic_order": "antiferromagnetic"}, "notes_on_the_results": {"notes": ["At Pt1, a coarser mesh of k-points changes the gradient by 8%.", "At Pt2, a coarser mesh of k-points changes the gradient by 7%.", "By Löwdin's projections in our DFT code, Pt1's d orbitals hold 9.03 electrons, and dxy + dx²−y² − (dxz + dyz)/2 − dz² is +0.01, with z along the axis of Vzz; Pt2's d orbitals hold 9.04 electrons, and dxy + dx²−y² − (dxz + dyz)/2 − dz² is +0.02, with z along the axis of Vzz. These counts move charge from anions to cations, so they compare only between sites with like neighbours, and to about 0.03 electron. A positive imbalance makes Vzz more positive, but uneven p orbitals, which aren't counted, often outweigh it.", "The gradient at Pt1 and Pt2 is what is left of large parts that cancel.", "The gradient at Ni is less sure than the known error says. In our repeats of gradients over 0.3 × 10²¹ V/m² that passed our other checks, our DFT code's and VASP's sizes differed by over a quarter at 17 of 48 sites of Ni, against 4% of the sites of most other elements.", "At Ni and Cu, a coarser mesh of k-points may change the gradient by up to a quarter, or by 0.04 × 10²¹ V/m² where it is small.", "We haven't compared a gradient at Pt1 and Pt2 with measurement, so the known error doesn't cover it."]}, "run_times": {"this_property": ["Our DFT code, r²SCAN single point with electric field gradients (18 atoms, 768 k-points, spin-polarised): 2.8 min on 16 vCPUs (Intel Xeon).", "Our DFT code, r²SCAN single point with electric field gradients on a coarser k-mesh as a check (18 atoms, 324 k-points, spin-polarised): 1.7 min on 16 vCPUs (Intel Xeon).", "Our DFT code, r²SCAN single point (18 atoms, 324 k-points, spin-polarised): 58 s on 16 vCPUs (AMD EPYC).", "Together these used 87 vCPU-minutes."]}}